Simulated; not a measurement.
{"fragment": "CH3C(C)CC(CH3)CHO", "formula": "C7H7O", "face": "Ru(10-11)", "about": "Part of a network of reactions for the thermal atomic layer deposition of Ru on itself. The slab was cut from the crystal at rev-vdW-DF2's lattice (a = 2.711, c = 4.276 Å), and is 6.5 Å thick, with its lowest 50% of atoms held. In rev-vdW-DF2 its surface energy is 10% above that of the lowest face that was tried, (0001). In rev-vdW-DF2's tests of this slab with Cl, CO and an adatom, a finer k-mesh than the energies' moved an energy of adsorption by up to 0.02 eV (1.0%), a wider cell (where the site was the same) by 0.008 eV (0.4%), and more held layers by 0.09 eV (4.8%), where the percentages are of those energies' mean size.", "method": "Plane-wave PAW DFT. rev-vdW-DF2 made the structures and vibrations, from starts that learned potentials proposed, and r²SCAN+rVV10, optB88-vdW and RPBE are single points on those structures. optB88-vdW is close kin to rev-vdW-DF2, so their agreement shows little, and RPBE has no dispersion, so it binds large fragments too weakly. A star marks what is adsorbed. Each fragment is alone in its cell on a clean face, where a film that grows is crowded and rough. Energies are electronic, with no zero-point energy unless they say so. The slab is Ru56, with its lowest 28 atoms held, in a cell of 0.93 nm² by 25 Å, with a dipole correction. Its k-mesh is 2×2 shifted for structures and 3×3 for energies, which are extrapolated from a Gaussian smearing of 0.2 eV. Each energy had a search for lower electronic states. rev-vdW-DF2's also tested for a magnet, and the other methods have spin only where it found one. Free molecules and solids were relaxed in rev-vdW-DF2 too, in cells and meshes of their own, and each method has one cutoff for them and the slab. Atoms count as bonded within 1.22 times the sum of their covalent radii plus 0.1 Å, and hollows of different stacking aren't told apart. Wavenumbers are with the slab held still, so by the reduced mass the stretch of a bond to one of its atoms is too low, by up to about half where that atom is much the lighter.", "search": "The learned potential PET-MAD relaxed 112 starts, which were made by docking it at random sites. It then tried 96 changes to the lowest. Another learned potential relaxed 144 more starts. DFT relaxed 5 of the proposed structures.", "known_errors": ["Against 9 binding energies of H, O and small molecules on Ru, Rh and Ir, derived from measurements, the mean absolute error was 0.33 eV (29% of the mean size) in rev-vdW-DF2, 0.49 (43%) in r²SCAN+rVV10, 0.33 (29%) in optB88-vdW and 0.29 (25%) in RPBE. In rev-vdW-DF2, all of them were too strong. RPBE's error is mostly that of NH₃ and two alkanes, which it binds too weakly or not at all. In rev-vdW-DF2, 7 differences between them of over 0.2 eV (0.61 on average) were 25% off, and 100% had the right sign. So rev-vdW-DF2 missed our pass mark (0.2 eV and 25%, with differences under 50% off and 85% right in sign). Trends between faces are barely tested. No measured case had a halogen, a precursor or a large ligand, or was on Mo or a compound.", "A random 75 early fragments were searched again, about three times as hard and from another seed. In rev-vdW-DF2 that found a state over 0.1 eV lower (3% of a mean formation energy) in 6 of them, by at most 0.8 eV. The larger ones among them had had about 50 to 65 starts on PET-MAD, where later ones have 112."], "first_starts_that_became_something_else_on_PET-MAD": {"cyclo[C(CH3)CC(CH3)CCH(O)]*": 3, "[CH3][C]1[C]2[C]1[C]2([CH3])[CH][O]*": 2, "CH3CC(C)C(CH3)CHO*": 1, "CH3C(C)CC(CH3)CO* + H*": 1, "others": 1}, "formation_energy_eV": {"reaction": "7 CH4(g) + H2O(g) → CH3C(C)CC(CH3)CHO* + 11.5 H2(g)", "rev-vdW-DF2": 4.76, "r²SCAN+rVV10": 5.34, "optB88-vdW": 4.99, "RPBE": 7.76, "range": "3.00 eV, 53% of their mean size (0.58 eV without RPBE)", "signs": "agree"}, "in_rev-vdW-DF2": {"bonded": "C to 4 Ru; C to 1 Ru (×2); C to 3 Ru; C to 2 Ru; H to 1 Ru; O to 2 Ru", "bonds_to_the_slab_Å": {"C1–Ru(s)": [2.13, 2.13, 2.14, 2.18], "C2–Ru(s)": [2.23], "C7–Ru(s)": [2.05, 2.36, 2.45], "C8–Ru(s)": [2.2], "C13–Ru(s)": [2.22, 2.27], "H14–Ru(s)": [1.93], "O15–Ru(s)": [2.13, 2.14]}, "own_bonds_Å": {"C1–C2": 1.47, "C2–C3": 1.5, "C2–C7": 1.44, "C7–C8": 1.43, "C8–C9": 1.5, "C8–C13": 1.47, "C13–H14": 1.17, "C13–O15": 1.38}, "bader_charge_e": -1.41, "bader_charges_e": {"C1": -0.56, "C2": -0.04, "C3": 0.03, "C7": -0.29, "C8": -0.06, "C9": 0.03, "C13": 0.33, "O15": -1.01}, "work_function_eV": {"clean": 5.2, "with_it": 4.34}, "d_band_centre_of_the_bonded_atoms_when_clean_eV": -1.38, "largest_move_of_a_slab_atom_Å": 0.1, "wavenumbers_cm-1": "102 122 144 154 188 213 237 270 311 318 361 374 407 432 446 470 512 542 676 795 823 925 982 990 997 1020 1057 1144 1182 1233 1279 1344 1349 1400 1416 1420 1425 1433 2226 2919 2922 2987 2990 3020 3025", "poses_and_their_eV_above_it_on_the_structures_mesh": [["C to 4 Ru; C to 1 Ru (×2); C to 3 Ru; C to 2 Ru; H to 1 Ru; O to 2 Ru", 0.0], ["C to 4 Ru; C to 1 Ru (×3); C to 2 Ru; O to 2 Ru", 0.04], ["C to 4 Ru; C to 1 Ru (×3); C to 2 Ru; O to 2 Ru", 0.28], ["C to 4 Ru; C to 1 Ru (×2); C to 2 Ru (×2); H to 1 Ru; O to 2 Ru", 0.4]], "structure_Å": "C1 0.00 0.00 0.89; C2 -0.93 0.35 1.96; C3 -0.58 1.04 3.25; H4 -1.39 1.70 3.59; H5 -0.38 0.30 4.03; H6 0.33 1.64 3.10; C7 -2.16 -0.32 1.60; C8 -3.53 -0.27 1.98; C9 -4.11 0.67 3.00; H10 -3.82 0.36 4.02; H11 -3.74 1.70 2.83; H12 -5.21 0.69 2.94; C13 -4.31 -1.38 1.42; H14 -3.83 -2.43 1.65; O15 -5.68 -1.39 1.53; Ru(s) 1.26 1.29 -0.24; Ru(s) 1.18 -1.36 -0.25; Ru(s) -1.37 1.39 0.04; Ru(s) -1.41 -1.43 0.04; Ru(s) -3.66 0.00 -0.20; Ru(s) -3.67 -2.79 -0.24; Ru(s) -6.29 0.03 0.07; Ru(s) -6.35 -2.79 0.06"}, "run_times": ["a search for a fragment's poses with the learned potential PET-MAD (71 atoms): 495 s on 16 vCPUs (AMD EPYC).", "relaxations with a learned potential, and not DFT (71 atoms): 44 s on one shared H100.", "rev-vdW-DF2 relaxation of a slab, 6 runs (56 to 71 atoms): 27 to 419 s each on 16 vCPUs (AMD EPYC, Intel Xeon).", "rev-vdW-DF2 single point on a slab, with a search for lower electronic states, 4 runs (56 to 71 atoms): 19 to 1,127 s each on 16 vCPUs (AMD EPYC, Intel Xeon).", "r²SCAN+rVV10 single point on a slab, with a search for lower electronic states, 2 runs (56 to 71 atoms): 107 to 216 s each on 16 vCPUs (AMD EPYC, Intel Xeon).", "optB88-vdW single point on a slab, with a search for lower electronic states, 2 runs (56 to 71 atoms): 40 to 68 s each on 16 vCPUs (AMD EPYC, Intel Xeon).", "RPBE single point on a slab, with a search for lower electronic states, 2 runs (56 to 71 atoms): 29 to 45 s each on 16 vCPUs (AMD EPYC).", "rev-vdW-DF2 force constants of an adsorbate by finite differences in the DFT code, 3 runs (71 atoms): 425 to 1,379 s each on 16 vCPUs (AMD EPYC, Intel Xeon)."]}